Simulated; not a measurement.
{"material": "Mo₃Os on Si(110)", "family": "metallic compounds on silicon and germanium", "design": {"semiconductor": "Si", "face": "(110)", "contact": "Mo3Os"}, "name": "Mo₃Os on Si(110)", "semiconductor": "Si", "semiconductor_face": "(110)", "contact": "Mo3Os", "contact_structure": "relaxed from COD 1538575", "contact_space_group": "Pm-3n", "spin": "none, so any magnetic order is left out", "terminating_element": null, "segregated_element": null, "method": "Periodic cells of alternating semiconductor and contact, each with two interfaces and its own orientation of the contact, which takes the strain. The learned potential PET-MAD chose each cell's endings and arrangement. Our DFT code then relaxed all but the semiconductor's middle in r²SCAN (PAW, 480 eV). A barrier joins r²SCAN's Fermi level to the bulk's HSE06 band edges through the electrostatic potential in that middle, with spin–orbit coupling in the valence edge. It and the interface energy are means of the cell's two interfaces. The interface energy is against the bulk semiconductor and the strained contact, whose strain energy is the learned potential's, at the chemical potentials given, which are in the middle of any range that is left free, and against the pure element for any added atoms. That with no reservoir has each cell at the potentials that favour it least, of those that the two crystals allow. A relaxation has settled once its forces are under 0.12 eV/Å and the next step promises under 0.03 eV, or once they are under 0.35 eV/Å and two steps have gained under 0.03 eV.", "check_against_measurements": {"summary": "This method failed its comparison with measurements on such contacts. Against published barriers of 12 compound contacts on Si and Ge, half of them sputtered nitrides and most with one reading, it was 0.30 eV off (root mean square). The difference between two contacts was 0.36 eV off, which is worse than the 0.26 eV of predicting none, and had the right sign in only 7 of 18 pairs that differ by 0.2 eV or more. Three of the nitrides, including the worst miss, had an amorphous layer at the interface, which the calculation lacks, but it fails without them too. SiGe and interface energies are unchecked. So these values are this method's, and aren't known to be a real contact's.", "properties": {}}, "notes": ["with one cell, the barrier is that of the arrangement found, and another search could give a different one", "every interface is clean and at 0 K; the search lets the outer 3 to 4 Å of each crystal mix, which for a reactive metal can take up most or all of the contact, as that may be only 11 Å thick", "the search is short and can miss the lowest arrangement, and the barriers have no image lowering or band bending", "the k-mesh is shifted to leave out the zone's centre, so states at a band's very edge aren't sampled; a negative barrier means that the Fermi level lies in the band, and its size is rough", "VASP supplied the band edges' small steps from the k-mesh to the true extrema, and the spin–orbit shift"], "electron_barrier_eV": 0.7, "hole_barrier_eV": 0.42, "hse06_band_gap_eV": 1.12, "interface_energy_J_per_m2": 0.67, "interface_energy_with_no_reservoir_J_per_m2": 0.67, "values_are": "means over the cells", "cells_without_a_result": 0, "barrier_standard_error_eV": 0.14, "barrier_standard_error_is": "from the 0.14 eV by which such a contact's cells usually scatter", "chemical_potentials_against_the_elements_eV": {"Si": 0.0, "Mo": 0.01, "Os": 0.01}, "cells": [{"contact_face": "(110)", "contact_strains_percent": [-5.2, -5.2], "area_angstrom2": 62.8, "formula": "Mo48Os14Si76", "electron_barrier_eV": 0.7, "hole_barrier_eV": 0.42, "interface_energy_J_per_m2": 0.67, "k_mesh": [4, 4, 1], "largest_force_eV_per_angstrom": 0.082, "relaxation_settled": true, "thickest_mixed_layer_angstrom": 1.5, "contact_atoms": 62, "contact_atoms_over_3.6_angstrom_from_the_semiconductors": 36, "structure_from_the_learned_potential": {"lattice_angstrom": [[3.846, 5.44, 0.0], [-7.693, 5.44, 0.0], [-0.014, 1.347, 37.295]], "species": ["Os", "Os", "Os", "Os", "Mo", "Mo", "Mo", "Mo", "Mo", "Mo", "Mo", "Mo", "Mo", "Mo", "Mo", "Mo", "Si", "Si", "Si", "Si", "Si", "Si", "Os", "Si", "Si", "Si", "Si", "Si", "Si", "Si", "Si", "Si", "Si", "Si", "Si", "Si", "Si", "Si", "Si", "Si", "Si", "Si", "Si", "Si", "Si", "Si", "Si", "Si", "Si", "Si", "Si", "Si", "Si", "Si", "Si", "Si", "Si", "Si", "Si", "Si", "Si", "Si", "Si", "Si", "Si", "Si", "Si", "Si", "Si", "Si", "Si", "Si", "Si", "Si", "Si", "Si", "Si", "Si", "Si", "Si", "Si", "Si", "Si", "Si", "Si", "Si", "Si", "Os", "Si", "Si", "Si", "Si", "Si", "Si", "Mo", "Mo", "Mo", "Mo", "Mo", "Mo", "Mo", "Mo", "Mo", "Mo", "Mo", "Mo", "Os", "Os", "Os", "Os", "Mo", "Mo", "Mo", "Mo", "Mo", "Mo", "Mo", "Mo", "Mo", "Mo", "Mo", "Mo", "Os", "Os", "Os", "Os", "Mo", "Mo", "Mo", "Mo", "Mo", "Mo", "Mo", "Mo", "Mo", "Mo", "Mo", "Mo"], "cartesian_positions_angstrom": [[1.886, 4.551, -14.955], [-1.987, 3.161, -14.955], [-5.847, 5.864, -14.919], [-1.996, 7.262, -14.902], [0.432, 6.595, -14.1], [-0.531, 1.148, -14.071], [-4.399, 3.812, -13.99], [-3.431, 9.281, -13.956], [-0.03, 3.88, -13.159], [-2.014, 5.199, -13.13], [-5.819, 7.926, -13.093], [-3.953, 6.522, -13.05], [2.398, 5.18, -12.187], [-6.308, 5.174, -12.102], [-2.408, 2.524, -12.131], [-1.613, 7.883, -12.084], [-0.029, 6.016, -11.654], [-0.065, 1.842, -11.561], [-3.917, 4.416, -11.408], [-3.943, 8.531, -11.29], [-1.325, 4.155, -10.781], [1.194, 3.794, -10.652], [-5.718, 7.091, -10.203], [1.822, 6.745, -9.792], [-7.556, 5.494, -9.707], [-1.935, 7.024, -9.648], [-3.866, 5.705, -9.421], [-0.185, 5.475, -9.159], [-5.732, 8.034, -7.925], [-1.964, 2.686, -7.736], [-3.9, 9.557, -7.737], [-3.831, 4.144, -7.671], [-1.929, 8.283, -7.676], [0.026, 3.916, -7.477], [-1.921, 6.834, -5.79], [-5.754, 6.823, -5.842], [-1.931, 1.357, -5.784], [-3.833, 5.462, -5.741], [0.002, 0.014, -5.793], [-0.006, 5.447, -5.714], [-3.846, 4.08, -3.846], [-3.846, 9.519, -3.846], [0.0, 4.08, -3.846], [-1.923, 8.159, -3.846], [1.923, 2.72, -3.846], [-1.923, 2.72, -3.846], [-1.923, 6.8, -1.923], [-5.77, 6.8, -1.923], [-1.923, 1.36, -1.923], [-3.846, 5.44, -1.923], [0.0, 0.0, -1.923], [0.0, 5.44, -1.923], [-3.846, 4.08, 0.0], [-3.846, 9.519, 0.0], [0.0, 4.08, 0.0], [-1.923, 8.159, 0.0], [1.923, 2.72, 0.0], [-1.923, 2.72, 0.0], [-1.923, 6.8, 1.923], [-5.77, 6.8, 1.923], [-1.923, 1.36, 1.923], [-3.846, 5.44, 1.923], [0.0, 0.0, 1.923], [0.0, 5.44, 1.923], [-3.846, 4.08, 3.846], [-3.846, 9.519, 3.846], [0.0, 4.08, 3.846], [-1.923, 8.159, 3.846], [1.923, 2.72, 3.846], [-1.923, 2.72, 3.846], [-1.938, 6.791, 5.781], [-5.775, 6.83, 5.789], [-1.916, 1.375, 5.837], [-3.86, 5.443, 5.716], [0.006, 0.018, 5.743], [-0.006, 5.447, 5.796], [-3.833, 3.909, 7.475], [1.907, 2.83, 7.68], [-3.843, 9.574, 7.67], [-0.066, 4.102, 7.735], [-1.975, 8.12, 7.732], [-1.899, 2.583, 7.922], [-4.042, 5.456, 9.165], [-0.038, 0.248, 9.43], [-5.797, 7.007, 9.653], [0.119, 5.476, 9.708], [-2.036, 6.74, 9.784], [-1.888, 1.643, 10.199], [-2.675, 3.785, 10.649], [-5.198, 4.146, 10.785], [-0.111, 3.079, 11.286], [-3.928, 9.834, 11.411], [-0.075, 7.269, 11.558], [-3.894, 6.006, 11.658], [-5.476, 7.869, 12.09], [-2.422, 7.945, 12.131], [1.374, 5.163, 12.095], [-1.465, 5.169, 12.181], [-0.119, 1.065, 13.042], [-1.984, 2.473, 13.089], [-5.872, 5.186, 13.135], [-3.89, 3.864, 13.162], [0.402, 3.829, 13.954], [-4.414, 9.237, 13.996], [-0.546, 6.57, 14.067], [-3.429, 6.582, 14.103], [-5.858, 7.247, 14.908], [1.834, 5.851, 14.913], [-2.004, 8.585, 14.961], [-1.978, 4.536, 14.949], [0.418, 7.926, 15.876], [-3.45, 10.634, 15.846], [-4.417, 5.192, 15.89], [-0.561, 2.464, 15.831], [-2.004, 6.552, 16.826], [1.843, 3.831, 16.771], [-0.071, 5.199, 16.788], [-3.932, 7.911, 16.814], [-2.48, 3.842, 17.709], [-6.33, 6.551, 17.7], [-1.529, 9.269, 17.725], [2.331, 6.554, 17.689], [-0.079, 7.235, 18.643], [-3.927, 9.955, 18.65], [-3.934, 5.874, 18.666], [-0.071, 3.157, 18.628], [-1.521, 5.189, 19.585], [-5.37, 7.912, 19.597], [-2.486, 7.913, 19.614], [1.372, 5.202, 19.572], [-3.931, 3.832, 20.492], [-0.071, 1.12, 20.494], [-1.997, 2.476, 20.468], [-5.854, 5.188, 20.525], [-0.568, 6.553, 21.415], [-4.411, 9.262, 21.46], [-3.45, 6.554, 21.458], [0.42, 3.85, 21.412]]}, "structure_relaxed_in_r2scan": {"lattice_angstrom": [[3.846, 5.44, 0.0], [-7.693, 5.44, 0.0], [-0.034, 1.34, 37.361]], "species": ["Os", "Os", "Os", "Os", "Mo", "Mo", "Mo", "Mo", "Mo", "Mo", "Mo", "Mo", "Mo", "Mo", "Mo", "Mo", "Si", "Si", "Si", "Si", "Si", "Si", "Os", "Si", "Si", "Si", "Si", "Si", "Si", "Si", "Si", "Si", "Si", "Si", "Si", "Si", "Si", "Si", "Si", "Si", "Si", "Si", "Si", "Si", "Si", "Si", "Si", "Si", "Si", "Si", "Si", "Si", "Si", "Si", "Si", "Si", "Si", "Si", "Si", "Si", "Si", "Si", "Si", "Si", "Si", "Si", "Si", "Si", "Si", "Si", "Si", "Si", "Si", "Si", "Si", "Si", "Si", "Si", "Si", "Si", "Si", "Si", "Si", "Si", "Si", "Si", "Si", "Os", "Si", "Si", "Si", "Si", "Si", "Si", "Mo", "Mo", "Mo", "Mo", "Mo", "Mo", "Mo", "Mo", "Mo", "Mo", "Mo", "Mo", "Os", "Os", "Os", "Os", "Mo", "Mo", "Mo", "Mo", "Mo", "Mo", "Mo", "Mo", "Mo", "Mo", "Mo", "Mo", "Os", "Os", "Os", "Os", "Mo", "Mo", "Mo", "Mo", "Mo", "Mo", "Mo", "Mo", "Mo", "Mo", "Mo", "Mo"], "cartesian_positions_angstrom": [[1.922, 4.555, -14.971], [-1.937, 3.203, -14.976], [-5.778, 5.888, -14.934], [-1.963, 7.27, -14.943], [0.464, 6.615, -14.086], [-0.476, 1.154, -14.064], [-4.342, 3.842, -13.987], [-3.388, 9.305, -13.938], [0.024, 3.892, -13.165], [-1.941, 5.238, -13.138], [-5.764, 7.92, -13.069], [-3.861, 6.55, -13.094], [2.473, 5.175, -12.155], [-6.237, 5.181, -12.048], [-2.363, 2.497, -12.103], [-1.597, 7.905, -12.059], [0.001, 6.037, -11.609], [-0.02, 1.851, -11.55], [-3.832, 4.403, -11.43], [-3.903, 8.508, -11.222], [-1.322, 4.168, -10.791], [1.146, 3.853, -10.665], [-5.776, 7.17, -10.128], [1.799, 6.699, -9.818], [-7.537, 5.507, -9.681], [-1.978, 7.011, -9.661], [-3.947, 5.72, -9.48], [-0.234, 5.449, -9.138], [-5.75, 8.049, -7.864], [-1.983, 2.662, -7.737], [-3.916, 9.55, -7.724], [-3.86, 4.142, -7.714], [-1.953, 8.26, -7.673], [0.006, 3.891, -7.45], [-1.944, 6.828, -5.786], [-5.761, 6.818, -5.821], [-1.952, 1.341, -5.78], [-3.848, 5.445, -5.755], [-0.003, 0.018, -5.785], [-0.038, 5.446, -5.708], [-3.846, 4.08, -3.846], [-3.846, 9.519, -3.846], [0.0, 4.08, -3.846], [-1.923, 8.159, -3.846], [1.923, 2.72, -3.846], [-1.923, 2.72, -3.846], [-1.923, 6.8, -1.923], [-5.77, 6.8, -1.923], [-1.923, 1.36, -1.923], [-3.846, 5.44, -1.923], [0.0, 0.0, -1.923], [0.0, 5.44, -1.923], [-3.846, 4.08, 0.0], [-3.846, 9.519, 0.0], [0.0, 4.08, 0.0], [-1.923, 8.159, 0.0], [1.923, 2.72, 0.0], [-1.923, 2.72, 0.0], [-1.923, 6.8, 1.923], [-5.77, 6.8, 1.923], [-1.923, 1.36, 1.923], [-3.846, 5.44, 1.923], [0.0, 0.0, 1.923], [0.0, 5.44, 1.923], [-3.846, 4.08, 3.846], [-3.846, 9.519, 3.846], [0.0, 4.08, 3.846], [-1.923, 8.159, 3.846], [1.923, 2.72, 3.846], [-1.923, 2.72, 3.846], [-1.957, 6.779, 5.778], [-5.794, 6.826, 5.783], [-1.92, 1.376, 5.821], [-3.888, 5.444, 5.708], [-0.006, 0.006, 5.752], [-0.008, 5.455, 5.783], [-3.848, 3.884, 7.446], [1.886, 2.819, 7.667], [-3.868, 9.579, 7.706], [-0.078, 4.106, 7.719], [-1.992, 8.098, 7.734], [-1.91, 2.604, 7.866], [-4.098, 5.442, 9.132], [-0.11, 0.275, 9.472], [-5.838, 7.006, 9.652], [0.139, 5.496, 9.675], [-2.066, 6.69, 9.808], [-1.945, 1.717, 10.131], [-2.731, 3.838, 10.658], [-5.192, 4.157, 10.782], [-0.076, 3.056, 11.213], [-3.859, 9.825, 11.417], [-0.045, 7.276, 11.543], [-3.87, 6.024, 11.601], [-5.467, 7.89, 12.055], [-2.389, 7.922, 12.092], [1.429, 5.166, 12.046], [-1.4, 5.159, 12.144], [-0.046, 1.093, 13.074], [-1.946, 2.47, 13.062], [-5.817, 5.224, 13.125], [-3.855, 3.875, 13.159], [0.424, 3.843, 13.922], [-4.374, 9.262, 13.979], [-0.497, 6.576, 14.05], [-3.403, 6.598, 14.082], [-5.842, 7.253, 14.937], [1.885, 5.873, 14.927], [-1.965, 8.625, 14.97], [-1.951, 4.539, 14.962], [0.432, 7.935, 15.914], [-3.422, 10.627, 15.901], [-4.371, 5.22, 15.925], [-0.553, 2.497, 15.863], [-1.981, 6.568, 16.792], [1.866, 3.849, 16.777], [-0.032, 5.226, 16.791], [-3.912, 7.931, 16.812], [-2.457, 3.859, 17.742], [-6.302, 6.568, 17.735], [-1.503, 9.291, 17.745], [2.366, 6.566, 17.725], [-0.048, 7.249, 18.667], [-3.906, 9.971, 18.694], [-3.9, 5.894, 18.7], [-0.053, 3.17, 18.643], [-1.493, 5.207, 19.616], [-5.34, 7.932, 19.619], [-2.454, 7.93, 19.628], [1.389, 5.221, 19.606], [-3.92, 3.838, 20.548], [-0.029, 1.154, 20.559], [-1.974, 2.494, 20.555], [-5.833, 5.207, 20.578], [-0.529, 6.575, 21.44], [-4.4, 9.3, 21.479], [-3.434, 6.546, 21.453], [0.437, 3.85, 21.432]]}}], "run_times": ["structure search with the learned potential PET-MAD (138 atoms): 894 s on 16 vCPUs (AMD EPYC).", "r²SCAN relaxation in our DFT code (138 atoms): 114 s on 16 vCPUs (AMD EPYC).", "r²SCAN single point in our DFT code (138 atoms): 521 s on 16 vCPUs (AMD EPYC)."]}